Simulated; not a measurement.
{"title": "First ligand exchange, on β-Si₃N₄(0001) with 6.0 NH₂ and 6.0 NH per nm²: Zr(NMe₂)₄ binds at N–H and loses NMe₂ as HNMe₂", "sort": "first ligand exchange", "process": "Steps of this sort occur in a precursor's half-cycle of atomic layer deposition. These molecules and this surface are one of many combinations that were calculated for comparison, and need not be a working process.", "equation": "N–H* + Zr(NMe₂)₄ → N–Zr(NMe₂)₃* + HNMe₂", "notation": "A star marks what is bound to the surface. NMe₂ is dimethylamido.", "surface": "β-Si₃N₄(0001) with 6.0 NH₂ and 6.0 NH per nm²", "molecules": ["Zr(NMe₂)₄, tetrakis(dimethylamido)zirconium (TDMAZ)", "HNMe₂, dimethylamine"], "series": [{"series": "on several surfaces: Zr(NMe₂)₄ binds at X–H and loses NMe₂ as HNMe₂", "what_changes": "the surface", "here": "β-Si₃N₄(0001) with 6.0 NH₂ and 6.0 NH per nm²"}, {"series": "on β-Si₃N₄(0001) with 6.0 NH₂ and 6.0 NH per nm²: M(NMe₂)₄ binds at N–H and loses NMe₂ as HNMe₂", "what_changes": "the central atom M", "here": "Zr"}, {"series": "on β-Si₃N₄(0001) with 6.0 NH₂ and 6.0 NH per nm²: ZrL₄ binds at N–H and loses L as HL", "what_changes": "the ligand L", "here": "NMe₂"}, {"series": "on β-Si₃N₄(0001) with 6.0 NH₂ and 6.0 NH per nm²: a precursor of Zr binds at N–H and loses NMe₂ as HNMe₂", "what_changes": "the rest of the precursor", "here": "Zr(NMe₂)₄"}, {"series": "on β-Si₃N₄(0001) with 6.0 NH₂ and 6.0 NH per nm²: Zr(NMe₂)₄ loses one NMe₂ after another, the first as it arrives from the gas", "what_changes": "the number of ligands already lost", "here": 0}], "method": {"slab": "The slab was cut from the bulk crystal, with five atomic planes. Its lowest layers are held at the bulk's places, and their cut bonds are capped with H. Its top was annealed with the learned potential PET-MAD-S 1.6, and r²SCAN+rVV10 then chose among several forms. The cell has r²SCAN+rVV10's own lattice constants. The crystal's own narrow channels run straight through the slab, to its held back. For this record DFT relaxed all but the 60 held atoms of the slab's 159 (Si₄₅N₆₉H₄₅), in a periodic cell of 13.16 by 13.16 Å at 120° (1.50 nm²) that is 27.5 Å high.", "dft": "Plane-wave PAW DFT in our DFT code, with a cutoff of 510 eV (around which the plane waves fade out), the Γ point alone, Gaussian smearing of 0.01 eV and a dipole correction. Each gas is one molecule in a box, at the same cutoff. Structures were converged on r²SCAN+rVV10's own forces, to 0.03 eV/Å unless a doubt says otherwise, by our optimiser, in which a learned potential only chooses the next point. Each energy is then a single point with a search for lower electronic states, magnetic ones included. The values in HSE06-D3(BJ), rev-vdW-DF2, RPBE and ωB97M-V are such single points on r²SCAN+rVV10's structures, and not those methods' own minima or saddles. RPBE has no dispersion term, so can put a state that dispersion binds, as it does a large adsorbed molecule, far too high.", "search": "Paths were searched with the potential PET-MAD (PET-MAD-S 1.6, learned from r²SCAN without spin), with D3(BJ) added. From 18 choices of reacting atoms it relaxed 224 poses with the bonds half made, tried to climb from 32 of them to saddles, and drove the bonds from 20 other starts, and found 40 paths, repeats included. The choices were of these sorts: at an NH₂ bonded to one Si, with that group's own hydrogen; at an NH bonded to two Si, with that group's own hydrogen; at an NH₂ bonded to one Si, with the proton of a neighbour, an NH bonded to two Si; at an NH bonded to two Si, with the proton of a neighbour, an NH₂ bonded to one Si; at an NH bonded to two Si, with that group's own hydrogen, from a start that also touches an NH₂ bonded to one Si; at an NH₂ bonded to one Si, with that group's own hydrogen, from a start that also touches an NH bonded to two Si; at an NH₂ bonded to one Si, with that group's own hydrogen, from a start that also touches an NH₂ bonded to one Si. A second learned potential made 192 further searches for saddles and relaxed 200 poses of the adsorbed gas. The path that is given began as the second potential's proposal. 9 of the lowest paths were then tried in DFT. The record gives one that runs downhill from the gas if there is one, and otherwise the lowest, preferring those without side reactions. Each saddle has a negative curvature in DFT, and was followed down on both sides. A lower path, or another reaction altogether, may exist. Any barrier between the gas and the path's start wasn't searched for in DFT.", "zero_point_terms": "They are harmonic, from the vibrations of 15 atoms at and around the reacting bonds, with all the others held. Each is for r²SCAN+rVV10's own states, and needn't suit a method whose value is between others. None is given for a value whose free molecule isn't wholly among those atoms.", "warnings": "The optimiser's points go through the program's interface for dynamics, which can warn of a trajectory's energy whenever the search jumps to an unrelated structure. A real change of electronic state at a given structure shows against its single point, and is then listed as a doubt."}, "known_errors": ["This sort of step missed our check against measurements. Against 4 measured apparent activation energies, of silanes with silica's OH and of water with Al–CH₃, with zero-point terms added, r²SCAN+rVV10 was off by 0.27 eV on average (31% of their mean size), and too low in 2. On the same structures the error was 0.26 eV (30%) in HSE06-D3(BJ), 0.28 eV (33%) in rev-vdW-DF2, 0.48 eV (56%) in RPBE. Of 5 differences over 0.3 eV between those cases, r²SCAN+rVV10 had the right sign in 3, and was off by 0.45 eV (55%) on average. One reference was measured in supercritical CO₂, and one is our slope through two measured rates. No barrier of a metal precursor, or on a nitride, was checked. As a rough test of energies, one molecule's ligand exchanges in r²SCAN+rVV10 released this share of a whole cycle's measured heat, which includes the film's condensation: 72% for Al₂O₃.", "In 97 random steps of this kind, searched with one potential, a second search with twice the tries found a path more than 0.1 eV lower, or one with no barrier, in 16, where barriers averaged 0.9 eV. Three slower ones hadn't ended, and neither search can find a mechanism that wasn't among its routes.", "On our structures, mostly of non-metals, VASP's single points repeated 133 of r²SCAN+rVV10's barriers to 0.008 eV on average (1% of their mean size), and 159 reaction energies to 0.012 eV (1%). A finer k-mesh moved such values by under 0.01 eV on average (under 1%), and by 0.17 eV at most.", "Energies are electronic ones, extrapolated to no smearing, with no zero-point, thermal or entropy terms and no spin–orbit coupling. They hold for this slab and coverage, and the slab's size wasn't varied for this case."], "reacting_bonds": {"site_and_mechanism": "at an NH₂ bonded to one Si, with that group's own hydrogen, from a start that also touches an NH₂ bonded to one Si (as the search began, since a pair that it drew together doesn't meet on the path)", "bonds_to_form": ["H147–N171", "Zr160–N143"], "bonds_to_break": ["N143–H147"], "pairs_that_the_search_drew_together": ["Zr160–N134"], "bonds_free_to_break_or_stay": ["Zr160–N171"]}, "outcome": "One saddle was found on the path.", "values": [{"quantity": "barrier", "definition": "The energy of the saddle less that of the adsorbed complex. The path itself starts 0.12 eV above the latter, and no barrier between those two was calculated.", "eV": {"r²SCAN+rVV10": 0.69, "HSE06-D3(BJ)": 0.7, "rev-vdW-DF2": 0.74, "RPBE": 1.28, "ωB97M-V": 0.81}, "agreement": "The slab's 4 methods with dispersion span 0.12 eV, or 17% of r²SCAN+rVV10's value.", "zero_point_term_to_add_eV": {"r²SCAN+rVV10": -0.11}}, {"quantity": "saddle's energy from the gas", "definition": "The energy of the saddle less that of the reactants apart. It's negative where the saddle lies below the gas's level.", "eV": {"r²SCAN+rVV10": -0.24, "HSE06-D3(BJ)": -0.27, "rev-vdW-DF2": -0.04, "RPBE": 1.84, "ωB97M-V": -0.17}, "agreement": "The slab's 4 methods with dispersion agree on the sign, and span 0.23 eV, or 96% of r²SCAN+rVV10's value. RPBE, without dispersion, has the opposite sign to r²SCAN+rVV10."}, {"quantity": "reverse barrier", "definition": "The energy of the saddle less that of the path's end.", "eV": {"r²SCAN+rVV10": 0.56, "HSE06-D3(BJ)": 0.55, "rev-vdW-DF2": 0.48, "RPBE": 0.34, "ωB97M-V": 0.74}, "agreement": "The slab's 4 methods with dispersion span 0.26 eV, or 46% of r²SCAN+rVV10's value.", "zero_point_term_to_add_eV": {"r²SCAN+rVV10": -0.15}}, {"quantity": "largest rise", "definition": "Each method's own largest rise from one state to a later one, between the reactants and the products, among the states that it calculated. In r²SCAN+rVV10 it's from the adsorbed complex to the saddle.", "eV": {"r²SCAN+rVV10": 0.69, "HSE06-D3(BJ)": 0.7, "rev-vdW-DF2": 0.74, "RPBE": 1.84, "ωB97M-V": 0.81}, "agreement": "The slab's 4 methods with dispersion span 0.12 eV, or 17% of r²SCAN+rVV10's value.", "zero_point_term_to_add_eV": {"r²SCAN+rVV10": -0.11}}, {"quantity": "adsorption energy", "definition": "The energy of the adsorbed complex less that of the reactants apart. It's negative where the gas binds, before it reacts. Only places near the reacting sites were searched.", "eV": {"r²SCAN+rVV10": -0.94, "HSE06-D3(BJ)": -0.98, "rev-vdW-DF2": -0.78, "RPBE": 0.56, "ωB97M-V": -0.98}, "agreement": "The slab's 4 methods with dispersion agree on the sign, and span 0.20 eV, or 21% of r²SCAN+rVV10's value. RPBE, without dispersion, has the opposite sign to r²SCAN+rVV10."}, {"quantity": "reaction energy", "definition": "The energy of the products apart less that of the reactants apart. It's negative where the step releases energy. The surface after was relaxed from this path's end, and may not be in its lowest form.", "eV": {"r²SCAN+rVV10": -0.67, "HSE06-D3(BJ)": -0.76, "rev-vdW-DF2": -0.48, "RPBE": 0.69, "ωB97M-V": -0.8}, "agreement": "The slab's 4 methods with dispersion agree on the sign, and span 0.32 eV, or 48% of r²SCAN+rVV10's value. RPBE, without dispersion, has the opposite sign to r²SCAN+rVV10."}, {"quantity": "reaction energy before anything leaves", "definition": "The energy of the path's end less that of the reactants apart.", "eV": {"r²SCAN+rVV10": -0.8, "HSE06-D3(BJ)": -0.83, "rev-vdW-DF2": -0.52, "RPBE": 1.5, "ωB97M-V": -0.91}, "agreement": "The slab's 4 methods with dispersion agree on the sign, and span 0.39 eV, or 49% of r²SCAN+rVV10's value. RPBE, without dispersion, has the opposite sign to r²SCAN+rVV10."}, {"quantity": "desorption energy of what leaves", "definition": "The energy of the products apart less that of the path's end. It includes the surface's relaxation afterwards, and no barrier to it was searched for.", "eV": {"r²SCAN+rVV10": 0.13, "HSE06-D3(BJ)": 0.06, "rev-vdW-DF2": 0.04, "RPBE": -0.81, "ωB97M-V": 0.11}, "agreement": "The slab's 4 methods with dispersion agree on the sign, and span 0.09 eV, or 69% of r²SCAN+rVV10's value. RPBE, without dispersion, has the opposite sign to r²SCAN+rVV10."}], "rate_constants": {"about": "log₁₀ of rates in s⁻¹ over one saddle at one site, by harmonic transition-state theory. Each takes its method's energies, and r²SCAN+rVV10's quantum vibrations of the atoms that the zero-point terms cover, with those under 50 cm⁻¹ raised to that. The spread is that of the methods with dispersion. It isn't the whole error, since tunnelling, other paths, anharmonic motion and the other atoms' entropy are left out. None is given where a barrier is too low for the theory, or from a molecule that the method binds by under 3kT. They haven't been checked against measurements, and aren't rates of growth or etching.", "tables": [{"of": "From the adsorbed complex over the saddle. The molecule can desorb instead, so this doesn't rank gases by how readily they react.", "rates": [{"celsius": 100, "log10_per_second": {"r²SCAN+rVV10": 4.7, "HSE06-D3(BJ)": 4.6, "rev-vdW-DF2": 4.1, "RPBE": null, "ωB97M-V": 3.1}, "spread_in_decades": 1.6}, {"celsius": 200, "log10_per_second": {"r²SCAN+rVV10": 6.4, "HSE06-D3(BJ)": 6.3, "rev-vdW-DF2": 5.9, "RPBE": null, "ωB97M-V": 5.1}, "spread_in_decades": 1.3}, {"celsius": 300, "log10_per_second": {"r²SCAN+rVV10": 7.5, "HSE06-D3(BJ)": 7.4, "rev-vdW-DF2": 7.1, "RPBE": null, "ωB97M-V": 6.4}, "spread_in_decades": 1.1}, {"celsius": 400, "log10_per_second": {"r²SCAN+rVV10": 8.2, "HSE06-D3(BJ)": 8.2, "rev-vdW-DF2": 7.9, "RPBE": null, "ωB97M-V": 7.4}, "spread_in_decades": 0.8}]}, {"of": "Backwards from the path's end over the saddle. The molecule can desorb instead, so this doesn't rank gases by how readily they react.", "rates": [{"celsius": 100, "log10_per_second": {"r²SCAN+rVV10": 7.3, "HSE06-D3(BJ)": null, "rev-vdW-DF2": null, "RPBE": null, "ωB97M-V": null}}]}]}, "notes": ["A separate search over sites and conformers found no product of this equation alone that lies more than 0.05 eV below this path's."], "states": {"about": "All of these are r²SCAN+rVV10's, unless a key names another method. An atom's number is its place in the cell, and a bonded neighbour is any atom within about 1.3 times the sum of the covalent radii, which at a saddle can be a mere contact. Energies count from the surface before the step, with any arriving gas far away. An imaginary wavenumber is from DFT's curvature along a direction that the optimiser's model gave, so its size is a lower limit. Stiff vibrations are the harmonic ones above 1300 cm⁻¹, of the atoms around the reacting bonds alone. A slab's gap and edges are those of the whole thin slab at its k-points, surface states and underside included, so they aren't the material's own. Where a molecule has no bound empty level, its LUMO is a state of its box. The dipole is the whole cell's, and is positive where its positive end is on top.", "in_order": [{"state": "the surface before the step", "is": "a minimum", "lengths_Å": {"N143–H147": 1.01}, "stiff_vibrations_per_cm": [1534, 1539, 3523, 3523, 3624, 3625], "bonded_neighbours_Å": {"N134": "H140 1.01, H137 1.01, Si86 1.73", "N143": "H149 1.01, H147 1.01, Si89 1.73", "H147": "N143 1.01"}, "bader_charges_e": {"N134": -1.57, "N143": -1.57, "H147": 0.36}, "gap_eV": {"r²SCAN+rVV10": 3.73, "HSE06-D3(BJ)": 4.21}, "band_edges_from_the_vacuum_eV": {"r²SCAN+rVV10": {"highest_filled": -4.25, "lowest_empty": -0.52}, "HSE06-D3(BJ)": {"highest_filled": -4.84, "lowest_empty": -0.63}}, "dipole_e_Å": 0.76}, {"state": "the arriving gas", "is": "a molecule of ZrC₈H₂₄N₄", "lengths_Å": {"Zr160–N171": 2.06}, "bonded_neighbours_Å": {"Zr160": "N189 2.06, N171 2.06, N162 2.06, N180 2.06", "N171": "C170 1.44, C172 1.45, Zr160 2.06"}, "bader_charges_e": {"Zr160": 2.36, "N171": -1.26}, "homo_lumo_gap_eV": {"r²SCAN+rVV10": 4.13, "HSE06-D3(BJ)": 4.75}}, {"state": "the adsorbed complex", "is": "a minimum off the path, the lowest that was found with the gas whole, which may lie at another site", "energy_eV": -0.94, "lengths_Å": {"Zr160–N171": 2.06, "N189–H147": 2.31, "N171–H155": 2.34}, "stiff_vibrations_per_cm": [1537, 1544, 3474, 3493, 3610, 3612], "bonded_neighbours_Å": {"H147": "N143 1.01", "H155": "N152 1.01", "Zr160": "N162 2.05, N189 2.05, N171 2.06, N180 2.07", "N171": "C170 1.45, C172 1.45, Zr160 2.06", "N189": "C188 1.45, C190 1.45, Zr160 2.05"}, "bader_charges_e": {"H147": 0.39, "H155": 0.39, "Zr160": 2.35, "N171": -1.26, "N189": -1.26, "sum over the atoms from the gas": 0.02}, "gap_eV": {"r²SCAN+rVV10": 3.49, "HSE06-D3(BJ)": 3.95}, "dipole_e_Å": 0.8}, {"state": "the path's start", "is": "a minimum", "energy_eV": -0.82, "lengths_Å": {"H147–N171": 2.23, "Zr160–N143": 2.68, "N143–H147": 1.02, "Zr160–N134": 4.27, "Zr160–N171": 2.12}}, {"state": "the saddle", "is": "a saddle", "energy_eV": -0.24, "lengths_Å": {"H147–N171": 1.27, "Zr160–N143": 2.46, "N143–H147": 1.34, "Zr160–N134": 4.17, "Zr160–N171": 2.25}, "angles_deg": {"N143–H147–N171": 146, "Zr160–N171–H147": 78, "H147–N143–Zr160": 69, "N171–Zr160–N143": 64}, "imaginary_wavenumber_per_cm": 1203, "stiff_vibrations_per_cm": [1527, 1548, 1695, 3425, 3434, 3634], "bonded_neighbours_Å": {"N134": "H137 1.01, H140 1.01, Si86 1.71", "N143": "H149 1.02, H147 1.34, Si89 1.73, Zr160 2.46", "H147": "N171 1.27, N143 1.34, Zr160 2.34", "Zr160": "N162 2.06, N180 2.07, N189 2.09, N171 2.25, N143 2.46, H147 2.34", "N171": "H147 1.27, C170 1.45, C172 1.46, Zr160 2.25"}, "bader_charges_e": {"N134": -1.63, "N143": -1.77, "H147": 0.49, "Zr160": 2.39, "N171": -1.22}, "gap_eV": {"r²SCAN+rVV10": 3.53, "HSE06-D3(BJ)": 4.06}, "dipole_e_Å": 0.63}, {"state": "the path's end", "is": "a minimum", "energy_eV": -0.8, "lengths_Å": {"H147–N171": 1.02, "Zr160–N143": 2.22, "N143–H147": 2.65, "Zr160–N134": 4.13, "Zr160–N171": 2.4}, "stiff_vibrations_per_cm": [1428, 1547, 3413, 3445, 3455, 3635], "bonded_neighbours_Å": {"N134": "H137 1.01, H140 1.02, Si86 1.71", "N143": "H149 1.02, Si89 1.71, Zr160 2.22", "H147": "N171 1.02", "Zr160": "N180 2.07, N162 2.08, N189 2.12, N143 2.22, N171 2.40", "N171": "H147 1.02, C172 1.47, C170 1.47, Zr160 2.40"}, "bader_charges_e": {"N134": -1.63, "N143": -1.82, "H147": 0.39, "Zr160": 2.43, "N171": -1.12}, "gap_eV": {"r²SCAN+rVV10": 3.31, "HSE06-D3(BJ)": 3.84}, "dipole_e_Å": 0.55}, {"state": "the surface after the step", "is": "a minimum", "lengths_Å": {"Zr160–N143": 2.14, "Zr160–N134": 3.79}, "stiff_vibrations_per_cm": [1541, 3404, 3557, 3594], "bonded_neighbours_Å": {"N134": "H137 1.01, H140 1.02, Si86 1.71", "N143": "H149 1.01, Si89 1.70, Zr160 2.14", "Zr160": "N189 2.08, N162 2.08, N143 2.14, N180 2.14, N152 2.65"}, "bader_charges_e": {"N134": -1.62, "N143": -1.8, "Zr160": 2.43}, "gap_eV": {"r²SCAN+rVV10": 3.29, "HSE06-D3(BJ)": 3.83}, "band_edges_from_the_vacuum_eV": {"r²SCAN+rVV10": {"highest_filled": -4.27, "lowest_empty": -0.99}, "HSE06-D3(BJ)": {"highest_filled": -4.86, "lowest_empty": -1.03}}, "dipole_e_Å": 0.26, "other_bonds_since_the_reactants": "N152–Zr160 formed"}, {"state": "the leaving gas", "is": "a molecule of C₂H₇N", "lengths_Å": {"H147–N171": 1.01}, "stiff_vibrations_per_cm": [1477, 3516], "bonded_neighbours_Å": {"H147": "N171 1.01", "N171": "H147 1.01, C170 1.45, C172 1.45"}, "bader_charges_e": {"H147": 0.34, "N171": -1.03}, "homo_lumo_gap_eV": {"r²SCAN+rVV10": 5.15, "HSE06-D3(BJ)": 5.61}}]}, "structures": {"about": "Positions in Å of the reacting groups and the atoms that hold them, with the vacuum along +z. The slab is periodic in its plane, so two bonded atoms may be printed a cell apart. The minima and saddles are r²SCAN+rVV10's.", "the path's start": "Si86 1.53 9.80 13.02; Si89 3.88 11.59 13.03; N134 2.12 9.00 14.41; H137 1.81 8.06 14.62; H140 2.20 9.59 15.23; N143 4.41 12.29 14.56; H147 3.93 13.17 14.75; H149 5.39 12.53 14.45; Zr160 3.84 11.81 17.13; C161 6.95 11.56 16.75; N162 5.74 10.94 17.21; C163 6.03 9.91 18.18; H164 7.54 11.98 17.58; H165 7.60 10.85 16.22; H166 6.73 12.38 16.05; H167 6.55 9.05 17.73; H168 5.11 9.54 18.65; H169 6.67 10.29 18.99; C170 4.50 14.83 16.50; N171 3.46 13.87 16.81; C172 2.42 14.47 17.60; H173 4.90 15.31 17.41; H174 5.34 14.37 15.98; H175 4.13 15.64 15.85; H176 1.69 13.72 17.93; H177 1.87 15.24 17.04; H178 2.81 14.95 18.51; C179 2.48 9.11 17.56; N180 2.25 10.48 17.13; C181 0.84 10.82 17.26; H182 3.50 8.80 17.33; H183 1.81 8.41 17.04; H184 2.31 8.98 18.64; H185 0.69 11.90 17.18; H186 0.23 10.33 16.48; H187 0.44 10.51 18.24; C188 4.81 12.81 19.78; N189 3.75 12.01 19.20; C190 2.74 11.71 20.17; H191 5.59 13.04 19.04; H192 4.44 13.77 20.18; H193 5.30 12.29 20.62; H194 1.97 11.07 19.74; H195 3.16 11.19 21.05; H196 2.24 12.61 20.56", "the saddle": "Si86 1.54 9.80 13.02; Si89 3.90 11.61 13.09; N134 2.09 8.97 14.40; H137 1.81 8.02 14.58; H140 2.25 9.52 15.24; N143 4.37 12.33 14.59; H147 3.77 13.31 15.27; H149 5.34 12.62 14.48; Zr160 3.98 11.68 16.94; C161 7.06 11.43 16.62; N162 5.84 10.82 17.10; C163 6.12 9.84 18.13; H164 7.63 11.92 17.43; H165 7.73 10.69 16.16; H166 6.84 12.17 15.85; H167 6.63 8.96 17.71; H168 5.20 9.51 18.61; H169 6.76 10.25 18.92; C170 4.69 14.70 16.72; N171 3.56 13.83 16.41; C172 2.31 14.37 16.93; H173 4.81 14.84 17.81; H174 5.62 14.27 16.33; H175 4.57 15.68 16.25; H176 1.47 13.90 16.41; H177 2.25 15.45 16.75; H178 2.22 14.21 18.01; C179 2.58 9.00 17.59; N180 2.41 10.35 17.10; C181 1.02 10.77 17.18; H182 3.59 8.64 17.40; H183 1.90 8.30 17.08; H184 2.38 8.93 18.67; H185 0.92 11.84 16.98; H186 0.40 10.22 16.46; H187 0.60 10.58 18.18; C188 5.17 12.74 19.64; N189 4.01 12.19 18.97; C190 2.88 12.19 19.88; H191 6.04 12.75 18.97; H192 5.01 13.77 19.98; H193 5.44 12.15 20.53; H194 1.99 11.79 19.40; H195 3.09 11.58 20.78; H196 2.64 13.20 20.25", "the path's end": "Si86 1.54 9.79 13.02; Si89 3.91 11.61 13.11; N134 2.08 8.96 14.41; H137 1.80 8.01 14.58; H140 2.24 9.52 15.24; N143 4.31 12.37 14.60; H147 2.51 14.11 15.46; H149 5.24 12.78 14.50; Zr160 3.79 11.93 16.71; C161 6.89 11.44 16.39; N162 5.66 11.05 17.01; C163 5.92 10.35 18.25; H164 7.43 12.21 16.98; H165 7.59 10.60 16.29; H166 6.71 11.84 15.40; H167 6.39 9.37 18.05; H168 5.01 10.18 18.82; H169 6.62 10.90 18.90; C170 4.05 15.01 16.45; N171 2.88 14.13 16.41; C172 1.83 14.62 17.31; H173 4.45 15.02 17.46; H174 4.81 14.65 15.75; H175 3.79 16.03 16.15; H176 0.92 14.03 17.17; H177 1.59 15.67 17.10; H178 2.17 14.53 18.33; C179 2.64 9.13 17.59; N180 2.38 10.45 17.02; C181 0.98 10.79 17.12; H182 3.67 8.84 17.41; H183 1.99 8.37 17.13; H184 2.44 9.11 18.67; H185 0.82 11.84 16.84; H186 0.36 10.17 16.45; H187 0.59 10.66 18.14; C188 5.05 13.27 19.29; N189 3.90 12.61 18.72; C190 2.89 12.42 19.72; H191 5.86 13.35 18.57; H192 4.82 14.29 19.65; H193 5.44 12.72 20.17; H194 1.99 11.96 19.30; H195 3.24 11.76 20.54; H196 2.58 13.36 20.21"}, "run_times": ["search for the step's paths with the learned potential PET-MAD and D3(BJ) (196 atoms): 12,964 s on 16 vCPUs (AMD EPYC).", "first guesses at the step's saddles with the learned potential PET-MAD and D3(BJ) (196 atoms): 1,108 s on 16 vCPUs (AMD EPYC).", "searches for saddles and their ends with a learned potential, and not DFT, 3 runs (196 atoms): 44 to 408 s each on one shared H100.", "turning groups about their bonds, with no energies: 5 s on 4 vCPUs (AMD EPYC).", "relaxations with a learned potential, and not DFT, 2 runs (186 to 196 atoms): 41 to 68 s each on one shared H100.", "checks of the proposed structures with the learned potential PET-MAD and D3(BJ), 2 runs (196 atoms): 110 to 669 s each on 8 vCPUs (AMD EPYC).", "r²SCAN+rVV10 relaxation in our DFT code, with the learned potential PET-MAD choosing the steps, 11 runs (159 to 196 atoms): 34 to 205 s each on 16 vCPUs (AMD EPYC).", "r²SCAN+rVV10 single point in our DFT code, with a search for lower electronic states, 14 runs (159 to 196 atoms): 48 to 129 s each on 16 vCPUs (AMD EPYC).", "r²SCAN+rVV10 relaxation of a molecule in our DFT code, with the learned potential PET-MAD choosing the steps (37 atoms): 69 s on 16 vCPUs (AMD EPYC).", "r²SCAN+rVV10 single point of a molecule in our DFT code, with a search for lower electronic states (37 atoms): 40 s on 16 vCPUs (AMD EPYC).", "r²SCAN+rVV10 search for saddles and their ends in our DFT code, with the learned potential PET-MAD choosing the steps (196 atoms): 2,229 s on 16 vCPUs (AMD EPYC).", "search for the lowest product with the learned potential PET-MAD and D3(BJ) (196 atoms): 813 s on 16 vCPUs (Intel Xeon).", "r²SCAN+rVV10 relaxation of a molecule in our DFT code, with the learned potential PET-MAD choosing the steps, 2 runs (10 atoms): 21 to 23 s each on 8 vCPUs (AMD EPYC).", "r²SCAN+rVV10 single point of a molecule in our DFT code, with a search for lower electronic states, 2 runs (10 atoms): 19 to 21 s each on 8 vCPUs (AMD EPYC).", "rev-vdW-DF2 single point of a molecule in our DFT code, with a search for lower electronic states (37 atoms): 26 s on 16 vCPUs (AMD EPYC).", "RPBE single point of a molecule in our DFT code, with a search for lower electronic states (37 atoms): 18 s on 16 vCPUs (AMD EPYC).", "HSE06-D3(BJ) single point of a molecule in our DFT code, with a search for lower electronic states (37 atoms): 15 s on one H200.", "ωB97M-V single point of a molecule in our DFT code, with a search for lower electronic states (37 atoms): 28 s on one H100.", "rev-vdW-DF2 single point of a molecule in our DFT code, with a search for lower electronic states (10 atoms): 17 s on 8 vCPUs (AMD EPYC).", "RPBE single point of a molecule in our DFT code, with a search for lower electronic states (10 atoms): 8 s on 8 vCPUs (AMD EPYC).", "HSE06-D3(BJ) single point of a molecule in our DFT code, with a search for lower electronic states (10 atoms): 21 s on 8 vCPUs (AMD EPYC).", "ωB97M-V single point of a molecule in our DFT code, with a search for lower electronic states (10 atoms): 118 s on 8 vCPUs (Intel Xeon).", "rev-vdW-DF2 single point in our DFT code, with a search for lower electronic states (159 atoms): 31 s on 16 vCPUs (AMD EPYC).", "RPBE single point in our DFT code, with a search for lower electronic states (159 atoms): 21 s on 16 vCPUs (AMD EPYC).", "HSE06-D3(BJ) single point in our DFT code, with a search for lower electronic states (159 atoms): 18 s on one H200.", "ωB97M-V single point in our DFT code, with a search for lower electronic states (159 atoms): 23 s on one H200.", "rev-vdW-DF2 single points on 4 structures in our DFT code, with a search for lower electronic states (196 atoms): 241 s on 16 vCPUs (AMD EPYC).", "RPBE single points on 4 structures in our DFT code, with a search for lower electronic states (196 atoms): 143 s on 16 vCPUs (AMD EPYC).", "HSE06-D3(BJ) single points on 4 structures in our DFT code, with a search for lower electronic states (196 atoms): 51 s on one H200.", "ωB97M-V single points on 4 structures in our DFT code, with a search for lower electronic states (196 atoms): 97 s on one H200.", "r²SCAN+rVV10 force constants by finite differences in our DFT code, 6 runs (37 to 196 atoms): 320 to 846 s each on 16 vCPUs (AMD EPYC).", "r²SCAN+rVV10 force constants by finite differences in our DFT code (10 atoms): 97 s on 8 vCPUs (AMD EPYC)."]}